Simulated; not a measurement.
{"formula": "CdF2", "space_group": "Fm-3m", "property": "a first look at the mean thermal expansion and, from orthorhombic up, each axis's", "method": {"name": "quasi-harmonic phonons in a learned potential, starting from the crystal as relaxed in r²SCAN", "program": "the learned potential PET-OMat", "settings": {"potential": "PET-OMat"}, "run_in": "PET-OMat", "by_quantity": ["bulk modulus: PET-OMat, Reuss's bound at 300 K, on a structure that the potential relaxed and DFT didn't", "Grüneisen parameter, linear thermal expansion: PET-OMat, quasi-harmonic to first order, on a structure that the potential relaxed and DFT didn't, at 300 K", "heat capacity: PET-OMat, quasi-harmonic to first order, at constant pressure, on a structure that the potential relaxed and DFT didn't, at 300 K"], "in_general": "The potential, not DFT, relaxes the crystal, whose phonons are calculated with it pulled and pushed. Grüneisen's relation gives the expansion, at the volume of 0 K. A potential's phonons can change erratically with strain. Which axis expands most is often wrong. The potential gives the forces and stresses. Our own scripts relax the crystal and take its compliance and force constants by finite differences, phonopy interpolates those, and the scripts sum over the modes.", "caveats": ["This first-order formula was chosen here over the full quasi-harmonic one because it matched measured expansions better, and this crystal may have been among those compared."]}, "notes": ["Thermal expansion, quasi-harmonic to first order, in the learned potential PET-OMat, which learned PBE. The potential itself relaxed the crystal, to 13.80 Å³ per atom, and every value here is for that structure, which DFT didn't relax. The phonons are on a dense mesh, with the crystal pulled and pushed a little. It leaves out electrons, spins, defects, melting and other changes of phase, and any anharmonicity beyond the modes' shift with strain."], "values": {"mean_linear_thermal_expansion_at_300_K_by_a_learned_potential_in_10⁻⁶/K": 25.4, "mean_linear_thermal_expansion_from_300_to_1000_K_by_a_learned_potential_in_10⁻⁶/K": null, "mean_Grüneisen_parameter_at_300_K_by_a_learned_potential": 2.54, "thermal_pressure_coefficient_at_300_K_by_a_learned_potential_in_MPa/K": 6.9, "Reuss_bulk_modulus_at_300_K_by_a_learned_potential_in_GPa": "85.3 (and 94.2 at 0 K without vibrations)", "heat_capacity_at_constant_pressure_at_300_K_by_a_learned_potential_in_J/(K·mol_of_atoms)": 24.1, "thermal_expansion_along_a_at_300_K_by_a_learned_potential_in_10⁻⁶/K": 25.4, "thermal_expansion_along_b_at_300_K_by_a_learned_potential_in_10⁻⁶/K": 25.4, "thermal_expansion_along_c_at_300_K_by_a_learned_potential_in_10⁻⁶/K": 25.4}, "structure": {"cell": {"a": 5.388}, "sites": [["Cd", "4a", 0, 0, 0], ["F", "8c", 0.25, 0.25, 0.25]], "relaxed_in": "r²SCAN", "starting_structure": "a measured one from the Crystallography Open Database"}, "notes_on_the_results": {"notes": ["At 300 K the mean linear coefficient is 25.4 × 10⁻⁶/K. The mean coefficient is 16.4 at 100 K, 23.3 at 200 K, 26.2 at 400 K, 26.6 at 500 K and 27.0 at 700 K. By 1000 K its mean length has changed by over 1.7%, beyond which this first-order theory isn't trusted. At face value, and if the crystal stays solid, it gives an average of 26.7 from 300 to 1000 K, which isn't counted as a result. The modes and the stiffness are kept as at 0 K, so a real crystal's coefficient usually rises further when hot.", "At 300 K the coefficient is the mean Grüneisen parameter, 2.54, times the heat capacity, 2.71 J/(K cm³), over three times the bulk modulus, 90.6 GPa by Reuss's bound, all at the volume that zero-point motion gives at 0 K. The first two multiply to the thermal pressure coefficient, by which the pressure rises at fixed volume: 6.90 MPa/K.", "The lowest third of the modes, at 95 cm⁻¹ on average and with 69% of their kinetic energy on Cd, have a Grüneisen parameter of 3.04, and add 10.9 × 10⁻⁶/K to the mean coefficient. For the middle third (191 cm⁻¹, 72% on F) those are 2.73 and 9.3, and for the highest (316 cm⁻¹, 97% on F) 1.75 and 5.3.", "Zero-point motion changes the static crystal's volume by +1.05%, and warming to 300 K by a further +1.59%. That takes the bulk modulus from the static crystal's 94.2 GPa to 85.3. The heat capacity at 300 K is 22.8 J/(K·mol of atoms) at constant volume, and 24.1 at constant pressure."]}, "run_times": {"this_calculation": ["The learned potential PET-OMat, relaxation (3 atoms): 10 s on 4 vCPUs (AMD EPYC).", "The learned potential PET-OMat, relaxation, and quasi-harmonic phonons in supercells (3-atom unit cell): 33 s on 4 vCPUs (AMD EPYC).", "Together these used 2.9 vCPU-minutes."]}}